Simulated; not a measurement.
{"material": "MgAg on F-terminated diamond(111)", "family": "contacts to diamond", "design": {"semiconductor": "diamond", "face": "(111)", "contact": "MgAg", "termination": "F"}, "name": "MgAg on F-terminated diamond(111)", "semiconductor": "diamond", "semiconductor_face": "(111)", "contact": "MgAg", "contact_structure": "relaxed from COD 1509456", "contact_space_group": "Pm-3m", "spin": "none, so any magnetic order is left out", "terminating_element": "F", "segregated_element": null, "method": "Periodic cells of alternating semiconductor and contact, each with two interfaces and its own orientation of the contact, which takes the strain. The learned potential PET-MAD chose each cell's endings and arrangement. Our DFT code then relaxed all but the semiconductor's middle in r²SCAN (PAW, 480 eV). A barrier joins r²SCAN's Fermi level to the bulk's HSE06 band edges through the electrostatic potential in that middle, with spin–orbit coupling in the valence edge. It and the interface energy are means of the cell's two interfaces. The interface energy is against the bulk semiconductor and the strained contact, whose strain energy is the learned potential's, at the chemical potentials given, which are in the middle of any range that is left free, and against the pure element for any added atoms. That with no reservoir has each cell at the potentials that favour it least, of those that the two crystals allow. A relaxation has settled once its forces are under 0.12 eV/Å and the next step promises under 0.03 eV, or once they are under 0.35 eV/Å and two steps have gained under 0.03 eV.", "check_against_measurements": {"summary": "This method failed its comparison with measurements on such contacts. Against published hole barriers of 38 contacts on bare or terminated diamond, it was 0.62 eV off (root mean square), and 0.31 eV too high on average. The difference between two contacts or terminations was 0.66 eV off, which ties with the 0.67 eV of predicting none. Compounds and interface energies are unchecked. That comparison came before terminated faces were made to keep their order, and a rerun of most of those cases was no better. The calculated gap is 5.30 eV, against a measured 5.47 (as quoted by Baumann and Nemanich, Journal of Applied Physics 83, 2072, 1998). So these values are this method's, and aren't known to be a real contact's.", "properties": {}}, "notes": ["with one cell, the barrier is that of the arrangement found, and another search could give a different one", "the interface energy includes the added atoms' binding, against their own gas or crystal, so it can be negative", "every interface is clean and at 0 K; the search lets the outer 3 to 4 Å of each crystal mix, which for a reactive metal can take up most or all of the contact, as that may be only 11 Å thick", "the search is short and can miss the lowest arrangement, and the barriers have no image lowering or band bending", "the k-mesh is shifted to leave out the zone's centre, so states at a band's very edge aren't sampled; a negative barrier means that the Fermi level lies in the band, and its size is rough", "VASP supplied the band edges' small steps from the k-mesh to the true extrema, and the spin–orbit shift", "each face has one terminating atom for each of its outer atoms, and the search favoured arrangements that keep that layer on it under the contact"], "caution": "Some of these results are doubtful; see the notes after them.", "electron_barrier_eV": 0.19, "hole_barrier_eV": 5.11, "hse06_band_gap_eV": 5.3, "interface_energy_J_per_m2": -4.79, "interface_energy_with_no_reservoir_J_per_m2": -4.61, "values_are": "means over the cells", "cells_without_a_result": 0, "barrier_standard_error_eV": 0.23, "barrier_standard_error_is": "from the 0.23 eV by which such a contact's cells usually scatter", "chemical_potentials_against_the_elements_eV": {"C": 0.0, "Mg": -0.21, "Ag": -0.21}, "cells": [{"contact_face": "(100)", "contact_strains_percent": [-3.0, -6.6], "area_angstrom2": 49.4, "formula": "C162Ag20F18Mg25", "electron_barrier_eV": 0.19, "hole_barrier_eV": 5.11, "interface_energy_J_per_m2": -4.79, "k_mesh": [6, 2, 1], "largest_force_eV_per_angstrom": 0.3, "relaxation_settled": false, "thickest_mixed_layer_angstrom": 0.0, "contact_atoms": 45, "contact_atoms_over_3.6_angstrom_from_the_semiconductors": 45, "structure_from_the_learned_potential": {"lattice_angstrom": [[0.0, 4.361, 0.0], [-11.33, -2.18, 0.0], [-3.818, -2.208, 37.628]], "species": ["Ag", "Ag", "Ag", "Ag", "Ag", "Mg", "Mg", "Mg", "Mg", "Mg", "F", "F", "F", "F", "F", "F", "F", "F", "F", "C", "C", "C", "C", "C", "C", "C", "C", "C", "C", "C", "C", "C", "C", "C", "C", "C", "C", "C", "C", "C", "C", "C", "C", "C", "C", "C", "C", "C", "C", "C", "C", "C", "C", "C", "C", "C", "C", "C", "C", "C", "C", "C", "C", "C", "C", "C", "C", "C", "C", "C", "C", "C", "C", "C", "C", "C", "C", "C", "C", "C", "C", "C", "C", "C", "C", "C", "C", "C", "C", "C", "C", "C", "C", "C", "C", "C", "C", "C", "C", "C", "C", "C", "C", "C", "C", "C", "C", "C", "C", "C", "C", "C", "C", "C", "C", "C", "C", "C", "C", "C", "C", "C", "C", "C", "C", "C", "C", "C", "C", "C", "C", "C", "C", "C", "C", "C", "C", "C", "C", "C", "C", "C", "C", "C", "C", "C", "C", "C", "C", "C", "C", "C", "C", "C", "C", "C", "C", "C", "C", "C", "C", "C", "C", "C", "C", "C", "C", "C", "C", "C", "C", "C", "C", "C", "C", "C", "C", "C", "C", "C", "C", "F", "F", "F", "F", "F", "F", "F", "F", "F", "Mg", "Mg", "Mg", "Mg", "Mg", "Ag", "Ag", "Ag", "Ag", "Ag", "Mg", "Mg", "Mg", "Mg", "Mg", "Ag", "Ag", "Ag", "Ag", "Ag", "Mg", "Mg", "Mg", "Mg", "Mg", "Ag", "Ag", "Ag", "Ag", "Ag", "Mg", "Mg", "Mg", "Mg", "Mg"], "cartesian_positions_angstrom": [[-6.147, 1.827, -13.425], [-3.875, -0.34, -13.423], [-1.616, 1.823, -13.405], [-10.674, 1.832, -13.402], [-8.406, -0.34, -13.401], [-6.136, -0.359, -11.795], [-3.886, 1.848, -11.791], [-1.621, 4.0, -11.78], [-10.677, -0.347, -11.777], [-8.402, 1.844, -11.774], [-5.033, 2.91, -9.882], [-6.301, 0.748, -9.875], [-7.549, -1.452, -9.882], [-2.524, 2.911, -9.879], [-8.822, 0.723, -9.87], [-3.774, 0.728, -9.873], [-1.243, 0.727, -9.872], [0.0, 2.905, -9.873], [-10.06, -1.462, -9.874], [-6.297, 0.726, -8.438], [-8.816, 0.73, -8.437], [-7.556, 2.904, -8.441], [-2.52, 2.913, -8.44], [-3.777, 0.737, -8.438], [-5.034, 2.908, -8.442], [-1.259, 0.724, -8.438], [-10.073, -1.453, -8.437], [-11.328, 0.725, -8.434], [-5.04, 1.459, -7.976], [-6.294, -0.73, -7.979], [-8.817, -0.729, -7.97], [-10.074, 1.451, -7.968], [-3.778, -0.719, -7.972], [-2.515, 1.457, -7.975], [-1.263, 3.635, -7.975], [-7.558, 1.451, -7.969], [-0.001, 1.454, -7.976], [-5.04, 1.453, -6.418], [-8.81, -0.728, -6.41], [-3.778, 3.636, -6.414], [-6.296, -0.728, -6.418], [-1.258, 3.637, -6.419], [-10.069, 1.452, -6.413], [-11.333, -0.725, -6.421], [-7.552, 1.454, -6.411], [-2.521, 1.452, -6.417], [-5.039, 0.002, -5.908], [-0.0, 4.364, -5.909], [-7.553, 0.001, -5.902], [-6.297, 2.182, -5.903], [-1.263, 2.183, -5.91], [-8.813, 2.177, -5.903], [-3.78, 2.182, -5.907], [-10.071, -0.002, -5.911], [-2.519, -0.001, -5.908], [-7.551, -0.0, -4.36], [-1.262, 2.182, -4.365], [-2.518, 0.003, -4.366], [-8.812, 2.183, -4.362], [-3.778, 2.18, -4.363], [-11.328, 2.18, -4.363], [-5.037, -0.003, -4.361], [-6.296, 2.176, -4.359], [-10.076, -0.0, -4.365], [-5.037, 2.904, -3.853], [-2.52, 2.909, -3.856], [-3.778, 0.728, -3.854], [-0.003, 2.906, -3.852], [-1.26, 0.729, -3.852], [-8.812, 0.726, -3.856], [-10.071, -1.454, -3.85], [-6.293, 0.725, -3.853], [-7.554, -1.455, -3.852], [-5.036, 2.907, -2.313], [-2.518, 2.907, -2.313], [-3.777, 0.727, -2.313], [0.0, 2.907, -2.313], [-1.259, 0.727, -2.313], [-8.812, 0.727, -2.313], [-10.071, -1.454, -2.313], [-6.294, 0.727, -2.313], [-7.553, -1.454, -2.313], [-3.777, -0.727, -1.799], [-1.259, 3.634, -1.799], [-2.518, 1.454, -1.799], [-10.071, 1.454, -1.799], [0.0, 1.454, -1.799], [-7.553, 1.454, -1.799], [-8.812, -0.727, -1.799], [-5.036, 1.454, -1.799], [-6.294, -0.727, -1.799], [-3.777, -0.727, -0.257], [-1.259, 3.634, -0.257], [-2.518, 1.454, -0.257], [-10.071, 1.454, -0.257], [0.0, 1.454, -0.257], [-7.553, 1.454, -0.257], [-8.812, -0.727, -0.257], [-5.036, 1.454, -0.257], [-6.294, -0.727, -0.257], [-2.518, 0.0, 0.257], [0.0, 4.361, 0.257], [-1.259, 2.18, 0.257], [-8.812, 2.18, 0.257], [-10.071, 0.0, 0.257], [-6.294, 2.18, 0.257], [-7.553, 0.0, 0.257], [-3.777, 2.18, 0.257], [-5.036, 0.0, 0.257], [-2.518, 0.0, 1.799], [0.0, 4.361, 1.799], [-1.259, 2.18, 1.799], [-8.812, 2.18, 1.799], [-10.071, 0.0, 1.799], [-6.294, 2.18, 1.799], [-7.553, 0.0, 1.799], [-3.777, 2.18, 1.799], [-5.036, 0.0, 1.799], [-1.259, 0.727, 2.313], [-10.071, -1.454, 2.313], [0.0, 2.907, 2.313], [-7.553, -1.454, 2.313], [-8.812, 0.727, 2.313], [-5.036, 2.907, 2.313], [-6.294, 0.727, 2.313], [-2.518, 2.907, 2.313], [-3.777, 0.727, 2.313], [-1.265, 0.726, 3.856], [-10.074, -1.454, 3.852], [-0.005, 2.908, 3.85], [-7.554, -1.456, 3.861], [-8.817, 0.726, 3.861], [-5.036, 2.91, 3.85], [-6.296, 0.726, 3.851], [-2.518, 2.908, 3.856], [-3.776, 0.722, 3.849], [-10.081, 1.454, 4.366], [-11.332, -0.724, 4.36], [-5.035, 1.456, 4.363], [-8.815, -0.733, 4.368], [-7.55, 1.45, 4.365], [-3.777, 3.634, 4.363], [-1.26, 3.633, 4.361], [-2.524, 1.456, 4.364], [-6.292, -0.726, 4.364], [-5.036, 1.454, 5.908], [-1.261, 3.641, 5.902], [-10.074, 1.449, 5.909], [-3.778, 3.636, 5.91], [-7.553, 1.452, 5.909], [-2.519, 1.453, 5.905], [-8.816, -0.729, 5.913], [-0.008, 1.453, 5.904], [-6.295, -0.729, 5.911], [-2.515, 0.001, 6.412], [0.0, 0.0, 6.412], [-8.817, 2.174, 6.417], [-10.076, -0.002, 6.418], [-7.558, -0.004, 6.42], [-1.263, 2.185, 6.41], [-3.778, 2.182, 6.415], [-5.039, 0.002, 6.417], [-6.294, 2.179, 6.422], [-2.52, -0.001, 7.964], [-10.073, -0.006, 7.977], [-11.327, 2.18, 7.97], [-3.78, 2.182, 7.972], [-1.256, 2.188, 7.969], [-8.812, 2.181, 7.976], [-7.559, -0.004, 7.98], [-6.298, 2.184, 7.982], [-5.043, -0.001, 7.972], [-2.518, 2.906, 8.437], [-1.262, 0.727, 8.433], [-5.04, 2.905, 8.44], [-11.329, 0.729, 8.439], [-10.067, -1.461, 8.442], [-3.779, 0.723, 8.438], [-7.558, -1.454, 8.451], [-8.817, 0.725, 8.441], [-6.301, 0.724, 8.447], [-1.271, 0.713, 9.872], [-5.021, 2.925, 9.871], [-2.507, 2.902, 9.875], [-10.082, -1.444, 9.873], [0.003, 2.911, 9.871], [-3.772, 0.722, 9.879], [-7.552, 2.892, 9.88], [-6.298, 0.722, 9.884], [-8.809, 0.731, 9.877], [-5.436, 1.797, 11.786], [-3.158, -0.374, 11.79], [-0.885, 1.818, 11.79], [-9.951, 1.795, 11.802], [-7.702, -0.36, 11.807], [-5.429, -0.381, 13.407], [-3.162, 1.807, 13.406], [-0.889, 3.995, 13.411], [-9.962, -0.379, 13.428], [-7.69, 1.813, 13.43], [-7.689, -0.374, 15.265], [-5.422, 1.804, 15.258], [-0.897, 1.808, 15.259], [-9.959, 1.805, 15.266], [-3.159, -0.375, 15.254], [-7.691, 1.805, 17.032], [-5.424, -0.376, 17.033], [-0.898, 3.986, 17.033], [-9.96, -0.375, 17.033], [-3.161, 1.805, 17.031], [-7.692, -0.377, 18.821], [-5.425, 1.803, 18.821], [-0.895, 1.804, 18.821], [-9.958, 1.804, 18.821], [-3.16, -0.377, 18.821], [-7.692, 1.803, 20.604], [-5.425, -0.378, 20.605], [-0.898, 3.985, 20.604], [-9.961, -0.376, 20.605], [-3.162, 1.803, 20.607], [-7.691, -0.376, 22.376], [-5.423, 1.801, 22.382], [-0.898, 1.806, 22.383], [-9.961, 1.803, 22.376], [-3.16, -0.377, 22.387]]}, "structure_relaxed_in_r2scan": {"lattice_angstrom": [[0.0, 4.361, 0.0], [-11.33, -2.18, 0.0], [-3.811, -2.184, 40.542]], "species": ["Ag", "Ag", "Ag", "Ag", "Ag", "Mg", "Mg", "Mg", "Mg", "Mg", "F", "F", "F", "F", "F", "F", "F", "F", "F", "C", "C", "C", "C", "C", "C", "C", "C", "C", "C", "C", "C", "C", "C", "C", "C", "C", "C", "C", "C", "C", "C", "C", "C", "C", "C", "C", "C", "C", "C", "C", "C", "C", "C", "C", "C", "C", "C", "C", "C", "C", "C", "C", "C", "C", "C", "C", "C", "C", "C", "C", "C", "C", "C", "C", "C", "C", "C", "C", "C", "C", "C", "C", "C", "C", "C", "C", "C", "C", "C", "C", "C", "C", "C", "C", "C", "C", "C", "C", "C", "C", "C", "C", "C", "C", "C", "C", "C", "C", "C", "C", "C", "C", "C", "C", "C", "C", "C", "C", "C", "C", "C", "C", "C", "C", "C", "C", "C", "C", "C", "C", "C", "C", "C", "C", "C", "C", "C", "C", "C", "C", "C", "C", "C", "C", "C", "C", "C", "C", "C", "C", "C", "C", "C", "C", "C", "C", "C", "C", "C", "C", "C", "C", "C", "C", "C", "C", "C", "C", "C", "C", "C", "C", "C", "C", "C", "C", "C", "C", "C", "C", "C", "F", "F", "F", "F", "F", "F", "F", "F", "F", "Mg", "Mg", "Mg", "Mg", "Mg", "Ag", "Ag", "Ag", "Ag", "Ag", "Mg", "Mg", "Mg", "Mg", "Mg", "Ag", "Ag", "Ag", "Ag", "Ag", "Mg", "Mg", "Mg", "Mg", "Mg", "Ag", "Ag", "Ag", "Ag", "Ag", "Mg", "Mg", "Mg", "Mg", "Mg"], "cartesian_positions_angstrom": [[-6.152, 1.821, -15.161], [-3.884, -0.36, -15.161], [-1.618, 1.821, -15.158], [-10.682, 1.821, -15.156], [-8.418, -0.36, -15.158], [-6.15, -0.36, -13.49], [-3.886, 1.82, -13.49], [-1.62, 4.001, -13.485], [-10.683, -0.36, -13.483], [-8.416, 1.82, -13.484], [-5.04, 2.907, -9.833], [-6.293, 0.725, -9.836], [-7.549, -1.456, -9.833], [-2.516, 2.905, -9.836], [-8.817, 0.725, -9.836], [-3.78, 0.731, -9.835], [-1.261, 0.731, -9.833], [0.005, 2.905, -9.835], [-10.07, -1.453, -9.837], [-6.296, 0.726, -8.468], [-8.812, 0.726, -8.468], [-7.552, 2.906, -8.467], [-2.518, 2.907, -8.47], [-3.778, 0.728, -8.468], [-5.035, 2.909, -8.469], [-1.257, 0.725, -8.466], [-10.07, -1.452, -8.472], [-11.33, 0.727, -8.47], [-5.038, 1.454, -7.968], [-6.294, -0.728, -7.966], [-8.812, -0.727, -7.968], [-10.072, 1.455, -7.969], [-3.776, -0.725, -7.968], [-2.516, 1.454, -7.97], [-1.26, 3.634, -7.968], [-7.555, 1.453, -7.966], [0.001, 1.454, -7.969], [-5.036, 1.453, -6.422], [-8.812, -0.727, -6.422], [-3.777, 3.634, -6.422], [-6.296, -0.727, -6.42], [-1.259, 3.634, -6.423], [-10.071, 1.455, -6.423], [-11.33, -0.727, -6.423], [-7.553, 1.453, -6.42], [-2.519, 1.454, -6.423], [-5.036, -0.0, -5.907], [-0.0, 4.361, -5.909], [-7.554, -0.0, -5.906], [-6.294, 2.18, -5.907], [-1.26, 2.18, -5.911], [-8.813, 2.18, -5.908], [-3.778, 2.179, -5.909], [-10.071, 0.001, -5.908], [-2.518, 0.001, -5.91], [-7.554, -0.0, -4.365], [-1.259, 2.18, -4.369], [-2.518, -0.0, -4.368], [-8.811, 2.181, -4.366], [-3.779, 2.18, -4.368], [-11.329, 2.182, -4.367], [-5.037, -0.0, -4.366], [-6.296, 2.18, -4.366], [-10.07, -0.0, -4.367], [-5.037, 2.907, -3.853], [-2.519, 2.906, -3.855], [-3.778, 0.726, -3.854], [0.001, 2.907, -3.854], [-1.259, 0.727, -3.855], [-8.812, 0.728, -3.854], [-10.07, -1.453, -3.854], [-6.295, 0.726, -3.853], [-7.553, -1.453, -3.854], [-5.036, 2.907, -2.313], [-2.518, 2.907, -2.313], [-3.777, 0.727, -2.313], [0.0, 2.907, -2.313], [-1.259, 0.727, -2.313], [-8.812, 0.727, -2.313], [-10.071, -1.454, -2.313], [-6.294, 0.727, -2.313], [-7.553, -1.454, -2.313], [-3.777, -0.727, -1.799], [-1.259, 3.634, -1.799], [-2.518, 1.454, -1.799], [-10.071, 1.454, -1.799], [0.0, 1.454, -1.799], [-7.553, 1.454, -1.799], [-8.812, -0.727, -1.799], [-5.036, 1.454, -1.799], [-6.294, -0.727, -1.799], [-3.777, -0.727, -0.257], [-1.259, 3.634, -0.257], [-2.518, 1.454, -0.257], [-10.071, 1.454, -0.257], [0.0, 1.454, -0.257], [-7.553, 1.454, -0.257], [-8.812, -0.727, -0.257], [-5.036, 1.454, -0.257], [-6.294, -0.727, -0.257], [-2.518, 0.0, 0.257], [0.0, 4.361, 0.257], [-1.259, 2.18, 0.257], [-8.812, 2.18, 0.257], [-10.071, 0.0, 0.257], [-6.294, 2.18, 0.257], [-7.553, 0.0, 0.257], [-3.777, 2.18, 0.257], [-5.036, 0.0, 0.257], [-2.518, 0.0, 1.799], [0.0, 4.361, 1.799], [-1.259, 2.18, 1.799], [-8.812, 2.18, 1.799], [-10.071, 0.0, 1.799], [-6.294, 2.18, 1.799], [-7.553, 0.0, 1.799], [-3.777, 2.18, 1.799], [-5.036, 0.0, 1.799], [-1.259, 0.727, 2.313], [-10.071, -1.454, 2.313], [0.0, 2.907, 2.313], [-7.553, -1.454, 2.313], [-8.812, 0.727, 2.313], [-5.036, 2.907, 2.313], [-6.294, 0.727, 2.313], [-2.518, 2.907, 2.313], [-3.777, 0.727, 2.313], [-1.258, 0.727, 3.854], [-10.07, -1.453, 3.854], [-0.0, 2.909, 3.852], [-7.552, -1.455, 3.853], [-8.813, 0.727, 3.852], [-5.035, 2.908, 3.852], [-6.293, 0.727, 3.853], [-2.518, 2.906, 3.852], [-3.777, 0.727, 3.853], [-10.07, 1.455, 4.368], [-11.328, -0.725, 4.366], [-5.034, 1.454, 4.366], [-8.81, -0.727, 4.366], [-7.553, 1.453, 4.366], [-3.777, 3.634, 4.366], [-1.26, 3.633, 4.367], [-2.518, 1.452, 4.366], [-6.293, -0.726, 4.364], [-5.036, 1.455, 5.902], [-1.259, 3.635, 5.901], [-10.07, 1.452, 5.902], [-3.776, 3.633, 5.902], [-7.552, 1.453, 5.901], [-2.518, 1.453, 5.902], [-8.814, -0.725, 5.903], [0.002, 1.456, 5.902], [-6.293, -0.728, 5.9], [-2.518, -0.002, 6.416], [0.001, -0.0, 6.417], [-8.811, 2.181, 6.416], [-10.071, 0.002, 6.415], [-7.552, 0.0, 6.412], [-1.258, 2.18, 6.411], [-3.775, 2.18, 6.416], [-5.034, 0.0, 6.415], [-6.294, 2.18, 6.417], [-2.517, 0.0, 7.966], [-10.069, -0.0, 7.966], [-11.33, 2.18, 7.97], [-3.776, 2.18, 7.97], [-1.257, 2.182, 7.966], [-8.81, 2.181, 7.969], [-7.552, 0.001, 7.968], [-6.293, 2.179, 7.966], [-5.035, 0.0, 7.97], [-2.515, 2.91, 8.468], [-1.262, 0.729, 8.471], [-5.037, 2.907, 8.471], [-11.328, 0.724, 8.466], [-10.071, -1.453, 8.468], [-3.774, 0.725, 8.47], [-7.549, -1.455, 8.469], [-8.813, 0.727, 8.467], [-6.292, 0.729, 8.468], [-1.258, 0.724, 9.833], [-5.041, 2.911, 9.833], [-2.522, 2.909, 9.832], [-10.074, -1.453, 9.828], [0.009, 2.909, 9.832], [-3.78, 0.726, 9.836], [-7.544, 2.908, 9.832], [-6.284, 0.734, 9.834], [-8.815, 0.719, 9.836], [-5.429, 1.817, 13.075], [-3.164, -0.364, 13.078], [-0.898, 1.817, 13.075], [-9.962, 1.816, 13.078], [-7.696, -0.363, 13.077], [-5.43, -0.364, 14.712], [-3.164, 1.817, 14.713], [-0.898, 3.997, 14.712], [-9.962, -0.364, 14.712], [-7.695, 1.817, 14.712], [-7.696, -0.364, 16.491], [-5.43, 1.817, 16.492], [-0.898, 1.817, 16.491], [-9.962, 1.817, 16.491], [-3.164, -0.364, 16.492], [-7.696, 1.817, 18.283], [-5.43, -0.364, 18.282], [-0.898, 3.997, 18.282], [-9.962, -0.364, 18.282], [-3.164, 1.817, 18.282], [-7.696, -0.364, 20.029], [-5.43, 1.817, 20.029], [-0.898, 1.817, 20.029], [-9.962, 1.817, 20.029], [-3.164, -0.364, 20.028], [-7.696, 1.817, 21.779], [-5.43, -0.364, 21.779], [-0.899, 3.997, 21.779], [-9.962, -0.364, 21.779], [-3.164, 1.817, 21.779], [-7.696, -0.364, 23.582], [-5.429, 1.817, 23.583], [-0.899, 1.817, 23.583], [-9.963, 1.817, 23.582], [-3.164, -0.364, 23.583]]}}], "notes_on_the_results": {"notes": ["the relaxation of cell 1 stopped before it had settled, so those values aren't a fully relaxed interface's", "at electron barriers under 0.36 eV the Fermi level is inside r²SCAN's own conduction band, whose electrons may hold the barrier up", "the search could add or remove atoms at the chemical potentials given, as if from a reservoir, and the interface energy includes what that gained; had the two crystals been their only source, with pure elements left over, the same cells would give −4.61 J/m², or less if those elements reacted in turn"]}, "run_times": ["structure search with the learned potential PET-MAD, 4 runs (146 to 240 atoms): 1,106 to 2,150 s each on 16 vCPUs (AMD EPYC).", "r²SCAN relaxation in our DFT code (225 atoms): 1,536 s on 16 vCPUs (AMD EPYC).", "r²SCAN single point in our DFT code (225 atoms): 939 s on 16 vCPUs (Intel Xeon)."]}